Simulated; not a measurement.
{"step": "Si–H + H′₂ → Si–H′ + HH′", "site": "a dangling bond on Si, backed by two C and one N", "place": "0.6 Å into the 4H-SiC from interface 2, 4H-SiC(11-20) under nitrided SiO₂", "stack": "nitrided SiO₂ on 4H-SiC(11-20)", "series": ["a molecule that takes the H off one passivated site (at H164, a dangling bond on Si, backed by two C and one N) in a stack of nitrided SiO₂ on 4H-SiC(11-20), by the molecule", "the step X–H + H′₂ → X–H′ + HH′ (X is the site's own atom), at the dangling bonds in a stack of nitrided SiO₂ on 4H-SiC(11-20)"], "model": "The clean cell has 251 atoms and is 10.7 × 10.1 Å in the plane. It repeats 15 Å of 4H-SiC and 12 Å of amorphous SiO₂, with no vacuum. In the plane the 4H-SiC has r²SCAN's lattice constant (a = 3.078 Å). The film is one small, fully bonded network of about 2.3 g/cm³, which stands in for the glass. Each face has seven Si–O and one C–Si bonds to the film, with six threefold N atoms in place of C. The cell is one of 48 networks that were annealed by switching bonds under a model of springs, with four H atoms on chosen sorts of site. The learned potential PET-MAD relaxed the lowest, and r²SCAN chose among eight for a low energy, a clean gap, a small field in the channel and a usual density. The cell was aged until 47 anneals and pushes with PET-MAD proposed nothing that r²SCAN put 0.01 eV lower. r²SCAN then relaxed its atoms and its period. A real interface has many local structures, and this is only one.", "method": "Plane-wave PAW DFT in our DFT code, with waves that fade out about a cutoff of 510 eV and end at 561, the one k-point (¼, ¼, ¼) and 0.01 eV of Gaussian smearing. A model of springs sketched routes for this step, with its possible partners and the sides from which they meet. A learned potential followed those, and proposed 2 routes. The meta-GGA r²SCAN took a single point at each one's top, and relaxed the ends of the lowest 1, with all atoms free in a fixed lattice. It ran a climbing-image nudged elastic band of five inner images on 1 of them. That path dipped under an end, so it was run again from the dip. The screened hybrid HSE06 then relaxed that route's ends and band again. The values in the double range-separated hybrid HISS are single points on HSE06's structures. The values in r²SCAN+rVV10 and the GGA RPBE are single points on r²SCAN's structures. The periodic images of each stage's fitted dipole are removed by this study's own model of layered dielectrics. Every functional's start, top and end were solved with a search for lower electronic states. This is one step at one site of one model, and another mechanism can be lower. The energies have no vibrations, tunnelling or temperature.", "known_errors": "Against 10 measured activation energies of H₂'s reaction with dangling bonds and of the H's loss, with zero-point terms, HSE06 was 0.35 eV off on average (16% of their size). That missed our marks, but beat predicting no change between like cases. The others' mean misses were: HISS 0.36 eV (17%), r²SCAN 0.39 eV (18%). At the Si and Ge of a channel, its barriers counted from H₂ in the gas were on average 0.33 eV too low (21%), and its energies to free an H atom 0.48 eV too high (18%). Some of the measured barriers count from H₂ dissolved in the oxide, which could move that first error by 0.1 eV (6%) either way. Those are all in Si, SiGe, SiC or SiO₂, and no other material's, passivant's or step's energy was checked. In 162 cases drawn at random, a wider search from another seed found a top over 0.1 eV lower in r²SCAN for 11, by up to 1.05 eV (65% of its barrier). In 124 cases, VASP's r²SCAN barrier on the same structures differed by 0.01 eV on average (0.9%).", "conventions": "The reaction energy is the end's less the start's. Each is this route's own local minimum, with the reactants or the products side by side, and their lowest form can lie well under it. Atoms keep their numbers in the clean stack, but for added ones and the site's own H, which follow those, and z runs across the layers. Each near atom is given in one periodic image, so a bond may cross the cell's edge. An IAO charge is an atom's charge in our DFT code's intrinsic atomic orbitals.", "bonds_in_HSE06": {"broken": ["Si1–H252", "H253–H254"], "formed": ["Si1–H253", "H252–H254"]}, "barrier_eV": {"HSE06": 2.1, "HISS": 2.3, "r²SCAN": 2.05, "r²SCAN+rVV10": 2.04, "RPBE": 1.94}, "reverse_barrier_eV": {"HSE06": 2.64, "HISS": 2.8, "r²SCAN": 2.62, "r²SCAN+rVV10": 2.61, "RPBE": 2.6}, "reaction_energy_eV": {"HSE06": -0.53, "HISS": -0.49, "r²SCAN": -0.56, "r²SCAN+rVV10": -0.57, "RPBE": -0.66}, "eV over the neutral passivated site alone and H₂ in the gas": {"start": {"HSE06": 0.73, "HISS": 0.64, "r²SCAN": 0.68, "r²SCAN+rVV10": 0.59, "RPBE": 1.09}, "top": {"HSE06": 2.83, "HISS": 2.95, "r²SCAN": 2.74, "r²SCAN+rVV10": 2.63, "RPBE": 3.03}, "end": {"HSE06": 0.19, "HISS": 0.15, "r²SCAN": 0.12, "r²SCAN+rVV10": 0.02, "RPBE": 0.43}}, "agreement_of_the_functionals": {"spread_of_the_barrier": "0.36 eV, or 17% of HSE06's barrier", "all_give_the_reaction_energy_one_sign": true}, "paths": {"HSE06": {"distance_along_it_angstrom": [0.0, 2.03, 4.52, 7.62, 10.29, 11.29, 11.74], "uncorrected_energy_eV": [0.0, 0.31, 2.1, -0.3, -0.51, -0.53, -0.53], "lengths_angstrom": {"Si1–H252": [1.46, 1.44, 1.64, 3.09, 4.53, 5.06, 4.99], "Si1–H253": [3.02, 2.95, 1.7, 1.48, 1.47, 1.47, 1.47], "H252–H254": [2.2, 1.81, 1.13, 0.74, 0.74, 0.74, 0.74], "H253–H254": [0.74, 0.74, 0.99, 2.68, 4.68, 5.09, 5.16]}}, "r²SCAN": {"distance_along_it_angstrom": [0.0, 0.54, 2.37, 4.49, 6.63, 8.93, 11.02], "uncorrected_energy_eV": [0.0, 0.05, 0.46, 2.05, -0.02, -0.48, -0.56], "lengths_angstrom": {"Si1–H252": [1.46, 1.46, 1.44, 1.63, 2.55, 3.81, 4.92], "Si1–H253": [3.01, 2.96, 2.75, 1.71, 1.48, 1.47, 1.47], "H252–H254": [2.2, 2.15, 1.82, 1.14, 0.74, 0.74, 0.74], "H253–H254": [0.73, 0.73, 0.73, 0.99, 2.11, 3.73, 5.11]}}}, "hydrogen's_vibrations_in_r²SCAN": {"moving_atoms_with_all_others_held": ["H252", "H253", "H254"], "harmonic_modes_per_cm": {"start": [320, 385, 495, 534, 722, 752, 837, 2343, 4496], "top": ["1285i", 259, 707, 827, 1256, 1300, 1751, 1984, 2122], "end": [128, 226, 242, 512, 556, 783, 806, 2237, 4426]}, "zero_point_energy_to_add_eV": {"barrier": {"H": -0.042, "D": -0.03}, "reverse_barrier": {"H": 0.018, "D": 0.013}, "reaction_energy": {"H": -0.06, "D": -0.042}}}, "rates": {"about": "Estimates as (kT/h) exp(−barrier/kT), with any zero-point term above, and with no entropy or tunnelling. They are for atoms that already lie as at that end, so the supply of a reactant isn't in them. A barrier under 0.15 eV has none, nor has a path with no top between its ends, or an end that is held or that lies over a dip. The isotope ratio is from the harmonic partition functions of the modes above. An error of 0.1 eV is a factor of 18 at 125 °C, and of 6 at 400 °C.", "forward at 125 °C": {"log10_per_second": {"HSE06": -13.1, "HISS": -15.7, "r²SCAN": -12.5, "r²SCAN+rVV10": -12.4, "RPBE": -11.1}, "spread_in_decades": 4.6, "rate_over_that_with_D_for_every_moving_H": 2.3}, "forward at 400 °C": {"log10_per_second": {"HSE06": -2.3, "HISS": -3.8, "r²SCAN": -1.9, "r²SCAN+rVV10": -1.8, "RPBE": -1.1}, "spread_in_decades": 2.7, "rate_over_that_with_D_for_every_moving_H": 2.1}, "reverse at 125 °C": {"log10_per_second": {"HSE06": -20.7, "HISS": -22.8, "r²SCAN": -20.5, "r²SCAN+rVV10": -20.3, "RPBE": -20.2}, "spread_in_decades": 2.6, "rate_over_that_with_D_for_every_moving_H": 1.8}, "reverse at 400 °C": {"log10_per_second": {"HSE06": -6.8, "HISS": -8.0, "r²SCAN": -6.6, "r²SCAN+rVV10": -6.5, "RPBE": -6.5}, "spread_in_decades": 1.5, "rate_over_that_with_D_for_every_moving_H": 1.9}}, "electrons_in_HSE06": {"gap of 4H-SiC, eV": 3.13, "start": {"iao_charges": {"H252": -0.12, "H253": -0.01, "H254": 0.01, "Si1": 1.03}}, "top": {"iao_charges": {"H252": -0.19, "H253": -0.09, "H254": 0.16, "Si1": 1.12}, "localised orbitals over the valence edge of 4H-SiC": [{"eV": -0.27, "spin": "both", "filling": 1.0, "largest_shares": {"H252": 0.17, "H253": 0.11, "N2": 0.06, "C20": 0.06}}]}, "end": {"iao_charges": {"H252": 0.0, "H253": -0.11, "H254": 0.01, "Si1": 1.02}}}, "ends_in_HSE06": {"start": [{"atom": "H252", "bonds_angstrom": {"Si1": 1.459}}, {"atom": "H253", "bonds_angstrom": {"H254": 0.737}}, {"atom": "H254", "bonds_angstrom": {"H253": 0.737}}, {"atom": "Si1", "bonds_angstrom": {"H252": 1.459, "N2": 1.777, "C20": 1.898, "C8": 1.922}, "bond_angles_degrees": [106.4, 107.3, 108.3, 108.7, 109.4, 116.5]}], "end": [{"atom": "H252", "bonds_angstrom": {"H254": 0.742}}, {"atom": "H253", "bonds_angstrom": {"Si1": 1.473}}, {"atom": "H254", "bonds_angstrom": {"H252": 0.742}}, {"atom": "Si1", "bonds_angstrom": {"H253": 1.473, "N2": 1.774, "C20": 1.901, "C8": 1.924}, "bond_angles_degrees": [106.4, 106.7, 108.5, 109.6, 110.3, 115.3]}]}, "near_atoms_in_HSE06_angstrom": {"start": {"H254": [-1.87, 0.36, -0.97], "H253": [-1.15, 0.53, -0.91], "H252": [-0.17, -0.11, 0.35], "Si1": [0.52, 0.26, 1.58], "O245": [0.93, -1.56, -1.67], "O229": [0.62, 0.94, -2.28], "N2": [0.42, 2.02, 1.76], "C8": [2.29, -0.49, 1.49], "O210": [-1.81, 2.55, 0.12], "C20": [-0.41, -0.49, 3.05], "O207": [-2.2, -2.31, 0.27], "Si11": [-1.16, 2.78, 1.6], "O197": [-2.97, -0.97, -1.99], "Si179": [-2.52, -2.36, -1.31], "Si178": [-0.49, 1.48, -3.32], "O239": [-1.13, 2.7, -2.5], "Si168": [-2.23, 3.0, -1.37], "O219": [-1.65, 0.41, -3.76], "Si17": [1.37, 2.65, 3.11], "Si21": [3.14, 0.12, 3.12], "Si166": [-3.05, -0.4, -3.5], "Si33": [0.47, 0.13, 4.63], "O237": [-3.63, 2.3, -1.85], "O201": [1.18, -4.11, -1.93], "O249": [0.32, 2.02, -4.62], "O242": [3.28, 4.57, -1.38], "O202": [4.62, 2.63, -2.94], "Si173": [4.24, 4.2, -2.65], "O208": [3.63, -5.17, -3.96]}, "top, those over 0.1 Å from the start": {"H254": [0.0, 0.0, 0.0], "H253": [-0.49, -0.66, 0.54], "H252": [0.79, 0.8, -0.08], "Si1": [0.56, 0.31, 1.46], "O229": [0.57, 0.89, -2.36], "O210": [-1.78, 2.45, 0.09], "O197": [-2.76, -0.89, -1.94], "O219": [-1.67, 0.45, -3.86]}, "end, those over 0.1 Å from the start": {"H254": [1.77, 3.3, -3.06], "H253": [-0.26, -0.04, 0.31], "H252": [1.88, 2.92, -2.44], "O245": [1.01, -1.63, -1.65], "O229": [0.46, 0.8, -2.27], "O197": [-2.77, -0.89, -1.92], "O219": [-1.72, 0.44, -3.85], "O242": [3.4, 4.64, -1.31]}}, "run_times": ["r²SCAN relaxation in our DFT code (251 atoms): 35 s on 16 vCPUs (AMD EPYC).", "r²SCAN single point with a search for lower states in our DFT code, 4 runs (251 to 253 atoms): 76 to 313 s each on 16 vCPUs (AMD EPYC, Intel Xeon).", "sketches of the reaction's routes from a model of springs: 4 s on 2 vCPUs (AMD EPYC).", "searches for saddles and their ends with a learned potential, and not DFT (253 atoms): 50 s on one shared H100.", "r²SCAN single point in our DFT code, 2 runs (253 atoms): 48 to 50 s each on 16 vCPUs (Intel Xeon 6975P-C).", "r²SCAN relaxation of a reaction's end in our DFT code, 4 runs (253 atoms): 60 to 140 s each on 16 vCPUs (AMD EPYC, AMD EPYC 9755).", "r²SCAN elastic band in our DFT code (253 atoms): 577 s on 16 vCPUs (AMD EPYC 9R45).", "r²SCAN elastic band in our DFT code (253 atoms): 51 s on one H100.", "HSE06 relaxation in our DFT code (251 atoms): 246 s on 16 vCPUs (AMD EPYC).", "HSE06 single point with a search for lower states in our DFT code (251 atoms): 25 s on one H200.", "HSE06 relaxation of a reaction's end in our DFT code, 2 runs (253 atoms): 14 to 15 s each on one H100.", "HSE06 elastic band in our DFT code (253 atoms): 148 s on one H100.", "HSE06 single point with a search for lower states in our DFT code, 3 runs (253 atoms): 27 to 28 s each on one H100.", "HISS single point with a search for lower states in our DFT code, 3 runs (253 atoms): 41 to 71 s each on one H100.", "HISS single point with a search for lower states in our DFT code (251 atoms): 45 s on one H200.", "RPBE single point with a search for lower states in our DFT code, 4 runs (251 to 253 atoms): 53 to 72 s each on 16 vCPUs (AMD EPYC).", "r²SCAN+rVV10 single point with a search for lower states in our DFT code, 4 runs (251 to 253 atoms): 60 to 625 s each on 16 vCPUs (AMD EPYC, Intel Xeon).", "r²SCAN displacements of hydrogen in our DFT code, 3 runs (253 atoms): 369 to 711 s each on 16 vCPUs (AMD EPYC, Intel Xeon)."]}